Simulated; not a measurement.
{"formula": "Ru2Ge3", "space_group": "P-4c2", "property": "relaxed structure and ground state", "method": {"name": "vdW-DF-cx", "program": "VASP 6.6.1", "in_general": "The crystal is relaxed with density functional theory in VASP, a plane-wave PAW code, using vdW-DF-cx, a nonlocal van der Waals functional, with spin. DFT starts from a learned potential's guess (PET-MAD or PET-OMat) where that lies near the starting structure, and from the starting structure too where the guess goes far. A few collinear magnetic orders are tried wherever a moment survives, and the relaxation keeps the starting symmetry unless such an order lowers it. All this is at 0 K, for perfectly ordered crystals, without zero-point energy, spin–orbit coupling or a Hubbard U. VASP gives the energies, forces and stresses, and our own optimiser moves the atoms and the cell, with the stress corrected for the finite cutoff."}, "structure": {"cell": {"a": 5.722, "c": 9.248}, "sites": [["Ru", "2a", 0, 0, 0.25], ["Ru", "2d", 0.5, 0.5, 0], ["Ru", "4i", 0, 0.5, 0.1246], ["Ge", "4e", 0.3273, 0.3273, 0.25], ["Ge", "8j", 0.1505, 0.2823, 0.9148]], "relaxed_in": "vdW-DF-cx", "starting_structure": "a calculated one from the Materials Project", "before_relaxation": {"space_group": "P-4c2", "cell": {"a": 5.739, "c": 9.28}, "sites": [["Ru", "2a", 0, 0, 0.25], ["Ru", "2d", 0.5, 0.5, 0], ["Ru", "4i", 0, 0.5, 0.1235], ["Ge", "4e", 0.3267, 0.3267, 0.25], ["Ge", "8j", 0.1515, 0.2824, 0.9144]]}}, "values": {"volume_Å3_per_atom": 15.14, "density_g_per_cm3": 9.21, "formation_energy_eV_per_atom": -0.363, "band_gap_eV": 0.35, "least_direct_gap_eV": 0.35, "magnetic_order": "none"}, "notes_on_the_results": {"notes": ["Relaxed Ru₂Ge₃: space group P-4c2, 20 atoms in the primitive cell, 15.14 Å³ per atom, 9.21 g/cm³", "Neighbours: Ru1 has 6 Ge (4 at 2.38 and 2 at 2.65 Å) and 4 Ru at 3.09 Å. Ru2 has 8 Ge (4 at 2.48 and 4 at 2.70 Å) and 4 Ru at 3.08 Å. Ru3 has 8 Ge (6 at 2.41 to 2.60 and 2 at 3.08 Å) and 4 Ru (2 at 3.08 and 2 at 3.09 Å). Ge1 has 5 Ru (2 at 2.41, 1 at 2.65 and 2 at 2.70 Å) and 3 Ge (1 at 2.80 and 2 at 2.89 Å). Ge2 has 5 Ru (4 at 2.38 to 2.60 and 1 at 3.08 Å) and 4 Ge (1 at 2.89 and 3 at 3.03 Å).", "Formation energy: −0.363 eV per atom, from hcp Ru (space group P6_3/mmc) and Ge (space group Fd-3m).", "Magnetism: no moments survive from a start with parallel spins.", "Band gap (vdW-DF-cx): 0.35 eV, direct, at Γ."]}, "run_times": {"this_calculation": ["VASP, vdW-DF-cx single point, 2 runs (20 atoms): 90 s (64 k-points) and 2.1 min (16 k-points, spin-polarised, light settings) on 32 vCPUs (AMD EPYC).", "The learned potential PET-OMat, finite-difference Hessian to precondition DFT's relaxation (20 atoms): 12 s on 4 vCPUs (AMD EPYC).", "VASP, vdW-DF-cx relaxation (20 atoms, 36 k-points, 4 steps): 5.7 min on 32 vCPUs (AMD EPYC).", "VASP, vdW-DF-cx single point with band energies (20 atoms, 64 k-points, bands at 81 k-points): 7.3 min on 32 vCPUs (AMD EPYC).", "Together these used 8.9 vCPU-hours."]}}